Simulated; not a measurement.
{"formula": "SrTiNiAs2", "space_group": "I-4m2", "property": "band gap", "method": {"name": "HSE06, without phonons or spin–orbit coupling, but for the values that name the coupling", "program": "dft", "known_error": "In our tests on eight compounds of Cr, Fe, Co or Ni without moments, HSE06's gap was always wider than the measured one, by 0.5 to 2.3 eV, about as much as it lay above plain r²SCAN's."}, "notes": ["HSE06's band edges were sought on its k-mesh, at points where the ground state's bands lie at or near their edges, and where its own levels pointed to a narrower gap. So a place that symmetry doesn't fix is usually taken from those bands, and is only rough.", "The change that spin–orbit coupling makes to the gap is from HSE06 made self-consistent with it.", "Coordinates of k are in the reciprocal axes of the conventional cell."], "caution": "The crystal's structure or ground state is in some doubt; see the notes after the results.", "structure": {"cell": {"a": 3.966, "c": 12.912}, "sites": [["Sr", "2a", 0, 0, 0], ["Ti", "2c", 0, 0.5, 0.25], ["Ni", "2d", 0, 0.5, 0.75], ["As", "4e", 0, 0, 0.3629]], "relaxed_in": "r²SCAN", "starting_structure": "a calculated one from the Alexandria database"}, "values": {"band_gap_eV": 0.48, "gap_type": "indirect", "valence_top_at": "zone-boundary point k = (0, 0, 1)", "conduction_bottom_at": "zone-boundary point k = (0.5, 0.5, 0)", "least_direct_gap_eV": 0.61, "least_direct_gap_at": "near k = (0, 0, 0.59)", "band_gap_with_spin_orbit_eV": 0.45, "least_direct_gap_with_spin_orbit_eV": 0.58}, "ground_state": {"method": "r²SCAN", "program": "dft", "energy_above_hull_meV_per_atom": 21, "band_gap_eV": 0.0, "magnetic_order": "none"}, "notes_on_the_results": {"notes": ["The remaining notes are on the crystal's structure and ground state.", "The ground state's bands, in r²SCAN, touch or overlap only slightly, and that functional can close a real gap."]}, "run_times": {"this_property": ["HSE06 single point with band energies, 4 runs (5 atoms, 147 k-points): from 15 s (bands at 8 k-points) to 16 s (bands at 5 k-points) on 16 vCPUs (AMD EPYC), summing to 61 s.", "r²SCAN+SOC single point with band energies (5 atoms, 288 k-points, with a search for the band edges over many further k-points): 15 s on 16 vCPUs (AMD EPYC).", "HSE06+SOC single point with band energies, 3 runs (5 atoms, 147 k-points): from 1.7 min to 1.9 min (both of those: bands at 5 k-points) on 16 vCPUs (AMD EPYC), summing to 5.5 min.", "Together these used 1.8 vCPU-hours."]}}